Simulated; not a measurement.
{"formula": "CoPO4", "space_group": "C222_1", "property": "orbital make-up of the electronic states", "method": {"name": "r²SCAN+U (U = 2.3 eV on Co), with Löwdin's projections of the states", "program": "our DFT code", "known_error": "In our tests on eleven compounds of Cr to Ni, VASP's U, which acts on other orbitals than our DFT code's, gave the d states 1 to 9 points more of the valence edge, in one made the lowest empty state another band's, and moved the d states' centre up by up to 0.4 eV and the anion's p down by up to 0.6 in the five where those were compared, while another choice of orbitals often changes a share by 10 to 60% of itself."}, "notes": ["Our DFT code projects the states on free atoms' orbitals, made orthogonal by Löwdin's method, and our own script averages over energy, so counts and shares are approximate.", "A shell's centre is the mean energy of the middle 80% of its filled states, over all its element's atoms, and its marks are the means around their 10% and 90% points. Its count includes its share of the bonds, so a formally empty shell has one too.", "What a shell has below the lowest energy that is counted, as in the 2s bands of N, O and F, is left out, so its count can be short.", "Energies are from the valence-band top, and states are counted down to −12 eV. A shell may have gaps between its marks, so its centre is a mean and needn't be a level. Weight in a distant band can pull a mark far out, and the centre too.", "The U lowers the filled states of the shell that it acts on and raises the empty ones, so these figures depend on its size.", "The shares of the highest filled and the lowest empty state are means over any states that are degenerate with them. Those within 0.3 eV can differ, since a flatter band nearby can outweigh that state.", "The rest of the states lies in shells that aren't named, such as most elements' outer s, or in no orbital, as between the atoms. Most metals' empty p shells aren't projected on, so their neighbours' counts and shares take in part of that weight.", "The remaining notes are on the crystal's structure and ground state.", "In our tests on oxides, the gap in r²SCAN with a U missed measured ones by 0.5 eV on average, and was about as often too wide as too narrow.", "r²SCAN+U can choose the wrong magnetic order, or give one to a crystal that really has none."], "caution": "The crystal's structure or ground state is in some doubt; see the notes after the results.", "values": {"filled_shells": {"Co 3d": {"electrons_per_atom": 6.8, "centre_eV": -4.26, "lower_mark_eV": -7.1, "upper_mark_eV": -0.8}, "P 3p": {"electrons_per_atom": 1.0, "centre_eV": -5.03, "lower_mark_eV": -6.7, "upper_mark_eV": -2.3}, "O 2p": {"electrons_per_atom": 5.0, "centre_eV": -2.83, "lower_mark_eV": -6.8, "upper_mark_eV": -0.5}}, "shares_within_0.3_eV_of_the_valence_band_top_percent": {"O 2p": 80, "Co 3d": 18, "the rest": 2}, "shares_within_0.3_eV_of_the_conduction_band_bottom_percent": {"Co 3d": 72, "O 2p": 26, "P 3p": 1, "the rest": 1}, "shares_of_the_highest_filled_state_percent": {"O 2p": 90, "Co 3d": 9, "the rest": 1}, "shares_of_the_lowest_empty_state_percent": {"Co 3d": 75, "O 2p": 23, "P 3p": 2, "the rest": 1}}, "structure": {"cell": {"a": 7.188, "b": 7.348, "c": 6.531}, "sites": [["Co", "4a", 0.1803, 0, 0], ["P", "4b", 0, 0.3132, 0.25], ["O", "8c", 0.0268, 0.1952, 0.0575], ["O", "8c", 0.1717, 0.4343, 0.2813]], "relaxed_in": "r²SCAN+U (U = 2.3 eV on Co)", "starting_structure": "a calculated one from the Open Quantum Materials Database"}, "ground_state": {"method": "r²SCAN+U", "program": "our DFT code", "energy_above_hull_meV_per_atom": 67, "magnetic_order": "antiferromagnetic"}, "notes_on_the_results": {"notes": ["The remaining notes are on the crystal's structure and ground state.", "Another structure of this formula, one from the Materials Project in space group Cmcm, lies 52 meV per atom below the crystal.", "Another structure of this formula, one from the Materials Project in space group Pnma, lies 45 meV per atom below the crystal.", "The electrons with a U may settle in several states, and this is the lowest that a search found in this cell."]}, "run_times": {"this_property": ["Our DFT code, r²SCAN+U single point with density of states (12 atoms, 100 k-points, 1,089-point k-mesh for the density of states, spin-polarised): 54 s on 16 vCPUs (AMD EPYC)."]}}